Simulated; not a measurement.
{"material": "amorphous Ba₀.₉Lu₀.₁O₁.₀₅ on 4H-SiC", "family": "amorphous insulators on GaN and silicon carbide", "design": {"channel": "4H-SiC", "host": "Ba", "guest": "Lu", "share": 0.1, "nitrogen": 0}, "what": "one periodic stack of amorphous Ba₀.₉Lu₀.₁O₁.₀₅ and 4H-SiC(0001), with two interfaces", "formula": "Ba37Lu4C120H24O55Si120", "method": "Quenched from the melt with the learned potential PET-MAD, and partly relaxed in r²SCAN with the channel's inner planes held. The barriers use this stack's line-up, HSE06 edges for the channel, and dielectric-dependent PBE0 edges for the vibrating glass. The channel is two mirrored halves, whose backs are capped with hydrogen and face each other across a gap.", "check_against_measurements": {"summary": "Barriers for holes were compared with 18 photoemission values from three groups, mostly of simple oxides on GaN. A change of insulator within one group's values was 0.63 eV off, against 1.03 eV for predicting no change, but among the metal oxides alone it was hardly better than predicting no change. Barriers for electrons failed the same check (1.6 eV off, no better than no change), and oxynitrides, the interface's own dipole and the other properties are unchecked.", "properties": {"barrier for holes": {"bar": "missed, with an error in a change of 0.63 eV, where 0.5 was allowed and predicting no change gives 1.03", "least_change_taken_as_resolved": "0.65 eV"}}, "failed": {"barrier for electrons": "an error in a change of 1.63 eV, against a bar of 0.50 and 1.60 for predicting no change"}}, "known_limit": "Against 12 measured cases on GaN and SiC, ten of this method's conduction edges were within about 0.8 eV, as often high as low. MgO's was about 3 eV too low, and that of an oxide of Al and Ti 1.5 eV too high. So a change in the barrier for electrons between insulators was no better than predicting none.", "caveats": ["By our own rule, a cell is partly crystallised if its cations' strongest Bragg peak is over half a perfect crystal's. Glassy ones have 0.15 to 0.4 of it, and some lie between.", "The hybrid's gaps of these glasses can miss those of real films by about 2 eV either way. Silica's is 9.9 eV against a measured 8.9 (Afanas'ev and Stesmans, 2000), and MgO's barriers on GaN are 2.3 eV for holes and 0.1 for electrons, against a measured 1.2 and 2.8 (Supardan and colleagues, 2019)."], "quench_ps": 13.8, "partly_crystallised": false, "strongest_bragg_peak_of_the_cations": 0.473, "barriers_ev": {"electrons": -0.585, "holes": 1.136}, "r2scan_gap_at_one_k_point_ev": 1.377, "largest_force_left_ev_angstrom": 0.156, "structure_from_learned_potential": {"lattice_angstrom": [[9.228, 5.328, 0.0], [-9.228, 5.328, 0.0], [0.0, 0.0, 54.23]], "sites_fractional": [["Si", 0.9988, 0.5015, 0.5073], ["Si", 0.1662, 0.8346, 0.5072], ["Si", 0.0009, 0.0018, 0.5062], ["Si", 0.1651, 0.3323, 0.4959], ["Si", 0.324, 0.6603, 0.5067], ["Si", 0.3339, 0.1764, 0.5062], ["Si", 0.5004, 0.5009, 0.5064], ["Si", 0.6641, 0.8314, 0.5079], ["Si", 0.4987, 0.9991, 0.4987], ["Si", 0.6645, 0.3328, 0.5079], ["Si", 0.835, 0.6676, 0.507], ["Si", 0.8325, 0.1616, 0.5061], ["C", 0.1634, 0.6666, 0.4944], ["C", 0.3327, 0.0039, 0.4947], ["C", 0.166, 0.1657, 0.4923], ["C", 0.3332, 0.5005, 0.4931], ["C", 0.4951, 0.8288, 0.4946], ["C", 0.5024, 0.3357, 0.4941], ["C", 0.6667, 0.6678, 0.4947], ["C", 0.8308, 0.9971, 0.4943], ["C", 0.6674, 0.1671, 0.4943], ["C", 0.8316, 0.4975, 0.4949], ["C", 0.0014, 0.835, 0.4944], ["C", 0.9969, 0.3331, 0.494], ["Si", 0.1651, 0.6667, 0.4596], ["Si", 0.3325, 0.0006, 0.4588], ["Si", 0.1666, 0.1654, 0.4578], ["Si", 0.3346, 0.5012, 0.4581], ["Si", 0.4993, 0.8318, 0.4588], ["Si", 0.5015, 0.3345, 0.4595], ["Si", 0.6677, 0.6671, 0.4598], ["Si", 0.8325, 0.9984, 0.4595], ["Si", 0.6673, 0.1675, 0.4587], ["Si", 0.8327, 0.5002, 0.4598], ["Si", 0.9994, 0.8327, 0.4596], ["Si", 0.9983, 0.3335, 0.4583], ["C", 0.1667, 0.5, 0.4474], ["C", 0.3333, 0.8333, 0.4474], ["C", 0.1667, 1.0, 0.4474], ["C", 0.3333, 0.3333, 0.4474], ["C", 0.5, 0.6667, 0.4474], ["C", 0.5, 0.1667, 0.4474], ["C", 0.6667, 0.5, 0.4474], ["C", 0.8333, 0.8333, 0.4474], ["C", 0.6667, 1.0, 0.4474], ["C", 0.8333, 0.3333, 0.4474], ["C", 0.0, 0.6667, 0.4474], ["C", 0.0, 0.1667, 0.4474], ["Si", 0.1667, 0.5, 0.4125], ["Si", 0.3333, 0.8333, 0.4125], ["Si", 0.1667, 1.0, 0.4125], ["Si", 0.3333, 0.3333, 0.4125], ["Si", 0.5, 0.6667, 0.4125], ["Si", 0.5, 0.1667, 0.4125], ["Si", 0.6667, 0.5, 0.4125], ["Si", 0.8333, 0.8333, 0.4125], ["Si", 0.6667, 1.0, 0.4125], ["Si", 0.8333, 0.3333, 0.4125], ["Si", 0.0, 0.6667, 0.4125], ["Si", 0.0, 0.1667, 0.4125], ["C", 0.1667, 0.6667, 0.4008], ["C", 0.3333, 0.0, 0.4008], ["C", 0.1667, 0.1667, 0.4008], ["C", 0.3333, 0.5, 0.4008], ["C", 0.5, 0.8333, 0.4008], ["C", 0.5, 0.3333, 0.4008], ["C", 0.6667, 0.6667, 0.4008], ["C", 0.8333, 0.0, 0.4008], ["C", 0.6667, 0.1667, 0.4008], ["C", 0.8333, 0.5, 0.4008], ["C", 0.0, 0.8333, 0.4008], ["C", 0.0, 0.3333, 0.4008], ["Si", 0.1667, 0.6667, 0.366], ["Si", 0.3333, 0.0, 0.366], ["Si", 0.1667, 0.1667, 0.366], ["Si", 0.3333, 0.5, 0.366], ["Si", 0.5, 0.8333, 0.366], ["Si", 0.5, 0.3333, 0.366], ["Si", 0.6667, 0.6667, 0.366], ["Si", 0.8333, 0.0, 0.366], ["Si", 0.6667, 0.1667, 0.366], ["Si", 0.8333, 0.5, 0.366], ["Si", 0.0, 0.8333, 0.366], ["Si", 0.0, 0.3333, 0.366], ["C", 1.0, 0.5, 0.3545], ["C", 0.1667, 0.8333, 0.3545], ["C", 0.0, 0.0, 0.3545], ["C", 0.1667, 0.3333, 0.3545], ["C", 0.3333, 0.6667, 0.3545], ["C", 0.3333, 0.1667, 0.3545], ["C", 0.5, 0.5, 0.3545], ["C", 0.6667, 0.8333, 0.3545], ["C", 0.5, 1.0, 0.3545], ["C", 0.6667, 0.3333, 0.3545], ["C", 0.8333, 0.6667, 0.3545], ["C", 0.8333, 0.1667, 0.3545], ["Si", 1.0, 0.5, 0.3196], ["Si", 0.1667, 0.8333, 0.3196], ["Si", 0.0, 0.0, 0.3196], ["Si", 0.1667, 0.3333, 0.3196], ["Si", 0.3333, 0.6667, 0.3196], ["Si", 0.3333, 0.1667, 0.3196], ["Si", 0.5, 0.5, 0.3196], ["Si", 0.6667, 0.8333, 0.3196], ["Si", 0.5, 1.0, 0.3196], ["Si", 0.6667, 0.3333, 0.3196], ["Si", 0.8333, 0.6667, 0.3196], ["Si", 0.8333, 0.1667, 0.3196], ["C", 0.1667, 0.6667, 0.308], ["C", 0.3333, 0.0, 0.308], ["C", 0.1667, 0.1667, 0.308], ["C", 0.3333, 0.5, 0.308], ["C", 0.5, 0.8333, 0.308], ["C", 0.5, 0.3333, 0.308], ["C", 0.6667, 0.6667, 0.308], ["C", 0.8333, 0.0, 0.308], ["C", 0.6667, 0.1667, 0.308], ["C", 0.8333, 0.5, 0.308], ["C", 0.0, 0.8333, 0.308], ["C", 0.0, 0.3333, 0.308], ["H", 0.1667, 0.6667, 0.2883], ["H", 0.3333, 0.0, 0.2883], ["H", 0.1667, 0.1667, 0.2883], ["H", 0.3333, 0.5, 0.2883], ["H", 0.5, 0.8333, 0.2883], ["H", 0.5, 0.3333, 0.2883], ["H", 0.6667, 0.6667, 0.2883], ["H", 0.8333, 0.0, 0.2883], ["H", 0.6667, 0.1667, 0.2883], ["H", 0.8333, 0.5, 0.2883], ["H", 0.0, 0.8333, 0.2883], ["H", 0.0, 0.3333, 0.2883], ["Si", 0.0031, 0.5035, 0.998], ["Si", 0.1702, 0.8359, 0.9984], ["Si", 0.9953, 0.002, 1.0], ["Si", 0.1659, 0.3336, 0.0064], ["Si", 0.336, 0.669, 0.9985], ["Si", 0.3322, 0.1662, 0.9975], ["Si", 0.4987, 0.4994, 0.9981], ["Si", 0.6657, 0.8319, 0.0089], ["Si", 0.5013, 0.0023, 0.9991], ["Si", 0.6656, 0.3344, 0.9968], ["Si", 0.8383, 0.6724, 0.9977], ["Si", 0.829, 0.1661, 0.9992], ["C", 0.169, 0.6681, 0.0108], ["C", 0.3344, 0.0018, 0.0109], ["C", 0.1658, 0.1662, 0.0115], ["C", 0.3338, 0.5016, 0.0113], ["C", 0.499, 0.8339, 0.0121], ["C", 0.4991, 0.3337, 0.0101], ["C", 0.6674, 0.6648, 0.0115], ["C", 0.8309, 0.0017, 0.0129], ["C", 0.6661, 0.1696, 0.0111], ["C", 0.8342, 0.5021, 0.0097], ["C", 0.0022, 0.837, 0.0108], ["C", 0.9979, 0.3334, 0.0112], ["Si", 0.1666, 0.6672, 0.0457], ["Si", 0.3338, 0.0009, 0.0457], ["Si", 0.1674, 0.1659, 0.0467], ["Si", 0.3337, 0.5005, 0.0467], ["Si", 0.4985, 0.8339, 0.0472], ["Si", 0.5002, 0.3327, 0.0453], ["Si", 0.6674, 0.6648, 0.0469], ["Si", 0.8335, 0.0011, 0.0475], ["Si", 0.666, 0.1679, 0.0457], ["Si", 0.8336, 0.5006, 0.0451], ["Si", 0.0008, 0.8333, 0.0457], ["Si", 0.9988, 0.3339, 0.0467], ["C", 0.1667, 0.5, 0.0579], ["C", 0.3333, 0.8333, 0.0579], ["C", 0.1667, 1.0, 0.0579], ["C", 0.3333, 0.3333, 0.0579], ["C", 0.5, 0.6667, 0.0579], ["C", 0.5, 0.1667, 0.0579], ["C", 0.6667, 0.5, 0.0579], ["C", 0.8333, 0.8333, 0.0579], ["C", 0.6667, 1.0, 0.0579], ["C", 0.8333, 0.3333, 0.0579], ["C", 0.0, 0.6667, 0.0579], ["C", 0.0, 0.1667, 0.0579], ["Si", 0.1667, 0.5, 0.0929], ["Si", 0.3333, 0.8333, 0.0929], ["Si", 0.1667, 1.0, 0.0929], ["Si", 0.3333, 0.3333, 0.0929], ["Si", 0.5, 0.6667, 0.0929], ["Si", 0.5, 0.1667, 0.0929], ["Si", 0.6667, 0.5, 0.0929], ["Si", 0.8333, 0.8333, 0.0929], ["Si", 0.6667, 1.0, 0.0929], ["Si", 0.8333, 0.3333, 0.0929], ["Si", 0.0, 0.6667, 0.0929], ["Si", 0.0, 0.1667, 0.0929], ["C", 0.1667, 0.6667, 0.1045], ["C", 0.3333, 0.0, 0.1045], ["C", 0.1667, 0.1667, 0.1045], ["C", 0.3333, 0.5, 0.1045], ["C", 0.5, 0.8333, 0.1045], ["C", 0.5, 0.3333, 0.1045], ["C", 0.6667, 0.6667, 0.1045], ["C", 0.8333, 0.0, 0.1045], ["C", 0.6667, 0.1667, 0.1045], ["C", 0.8333, 0.5, 0.1045], ["C", 0.0, 0.8333, 0.1045], ["C", 0.0, 0.3333, 0.1045], ["Si", 0.1667, 0.6667, 0.1393], ["Si", 0.3333, 0.0, 0.1393], ["Si", 0.1667, 0.1667, 0.1393], ["Si", 0.3333, 0.5, 0.1393], ["Si", 0.5, 0.8333, 0.1393], ["Si", 0.5, 0.3333, 0.1393], ["Si", 0.6667, 0.6667, 0.1393], ["Si", 0.8333, 0.0, 0.1393], ["Si", 0.6667, 0.1667, 0.1393], ["Si", 0.8333, 0.5, 0.1393], ["Si", 0.0, 0.8333, 0.1393], ["Si", 0.0, 0.3333, 0.1393], ["C", 1.0, 0.5, 0.1508], ["C", 0.1667, 0.8333, 0.1508], ["C", 0.0, 0.0, 0.1508], ["C", 0.1667, 0.3333, 0.1508], ["C", 0.3333, 0.6667, 0.1508], ["C", 0.3333, 0.1667, 0.1508], ["C", 0.5, 0.5, 0.1508], ["C", 0.6667, 0.8333, 0.1508], ["C", 0.5, 1.0, 0.1508], ["C", 0.6667, 0.3333, 0.1508], ["C", 0.8333, 0.6667, 0.1508], ["C", 0.8333, 0.1667, 0.1508], ["Si", 1.0, 0.5, 0.1857], ["Si", 0.1667, 0.8333, 0.1857], ["Si", 0.0, 0.0, 0.1857], ["Si", 0.1667, 0.3333, 0.1857], ["Si", 0.3333, 0.6667, 0.1857], ["Si", 0.3333, 0.1667, 0.1857], ["Si", 0.5, 0.5, 0.1857], ["Si", 0.6667, 0.8333, 0.1857], ["Si", 0.5, 1.0, 0.1857], ["Si", 0.6667, 0.3333, 0.1857], ["Si", 0.8333, 0.6667, 0.1857], ["Si", 0.8333, 0.1667, 0.1857], ["C", 0.1667, 0.6667, 0.1973], ["C", 0.3333, 0.0, 0.1973], ["C", 0.1667, 0.1667, 0.1973], ["C", 0.3333, 0.5, 0.1973], ["C", 0.5, 0.8333, 0.1973], ["C", 0.5, 0.3333, 0.1973], ["C", 0.6667, 0.6667, 0.1973], ["C", 0.8333, 0.0, 0.1973], ["C", 0.6667, 0.1667, 0.1973], ["C", 0.8333, 0.5, 0.1973], ["C", 0.0, 0.8333, 0.1973], ["C", 0.0, 0.3333, 0.1973], ["H", 0.1667, 0.6667, 0.2171], ["H", 0.3333, 0.0, 0.2171], ["H", 0.1667, 0.1667, 0.2171], ["H", 0.3333, 0.5, 0.2171], ["H", 0.5, 0.8333, 0.2171], ["H", 0.5, 0.3333, 0.2171], ["H", 0.6667, 0.6667, 0.2171], ["H", 0.8333, 0.0, 0.2171], ["H", 0.6667, 0.1667, 0.2171], ["H", 0.8333, 0.5, 0.2171], ["H", 0.0, 0.8333, 0.2171], ["H", 0.0, 0.3333, 0.2171], ["Ba", 0.7345, 0.8174, 0.6788], ["O", 0.9975, 0.4916, 0.5373], ["O", 0.0034, 0.0356, 0.647], ["O", 0.4507, 0.2787, 0.5963], ["O", 0.4843, 0.4994, 0.5355], ["Ba", 0.9532, 0.3386, 0.7526], ["Ba", 0.2804, 0.3004, 0.6238], ["O", 0.2287, 0.5154, 0.7619], ["O", 0.5667, 0.9283, 0.656], ["O", 0.8427, 0.4963, 0.8979], ["Ba", 0.6818, 0.909, 0.9487], ["Ba", 0.5795, 0.8968, 0.741], ["O", 0.769, 0.7933, 0.9125], ["O", 0.1, 0.4893, 0.7081], ["O", 0.2006, 0.8775, 0.9042], ["O", 0.8447, 0.6668, 0.5365], ["O", 0.4523, 0.3847, 0.7648], ["Ba", 0.4308, 0.7614, 0.5731], ["O", 0.0205, 0.0288, 0.5351], ["O", 0.3141, 0.5144, 0.5948], ["O", 0.0235, 0.9509, 0.7827], ["O", 0.3098, 0.6343, 0.5356], ["Ba", 0.4381, 0.0878, 0.9363], ["Ba", 0.2197, 0.3636, 0.5558], ["Ba", 0.035, 0.9104, 0.9401], ["O", 0.6505, 0.833, 0.5373], ["Ba", 0.3271, 0.4328, 0.7248], ["O", 0.7881, 0.0851, 0.7754], ["O", 0.6618, 0.3177, 0.538], ["Lu", 0.8459, 0.3251, 0.5618], ["Ba", 0.5669, 0.016, 0.8085], ["O", 0.9037, 0.7923, 0.586], ["Ba", 0.8539, 0.9834, 0.5673], ["O", 0.6632, 0.332, 0.9667], ["Ba", 0.185, 0.7055, 0.7408], ["O", 0.8267, 0.1581, 0.97], ["O", 0.9682, 0.2704, 0.5865], ["O", 0.6358, 0.3968, 0.7037], ["Ba", 0.6687, 0.9385, 0.876], ["Ba", 0.2986, 0.1121, 0.7622], ["Ba", 0.701, 0.5559, 0.7434], ["O", 0.5523, 0.6975, 0.7126], ["O", 0.358, 0.6785, 0.9693], ["Ba", 0.6122, 0.1296, 0.6894], ["O", 0.0129, 0.4962, 0.9684], ["Ba", 0.8541, 0.407, 0.8588], ["O", 0.7369, 0.9322, 0.8288], ["Ba", 0.3904, 0.9618, 0.6286], ["O", 0.7087, 0.563, 0.6516], ["O", 0.1804, 0.843, 0.5368], ["O", 0.8745, 0.5003, 0.5856], ["O", 0.8781, 0.3191, 0.6516], ["Ba", 0.839, 0.3136, 0.9358], ["Ba", 0.9205, 0.5541, 0.6837], ["Ba", 0.4206, 0.553, 0.7903], ["O", 0.9925, 0.6472, 0.8447], ["Lu", 0.529, 0.4134, 0.6728], ["O", 0.5063, 0.9893, 0.9697], ["O", 0.3151, 0.1566, 0.9682], ["Ba", 0.8061, 0.0927, 0.6261], ["Ba", 0.4046, 0.0834, 0.5657], ["O", 0.3234, 0.193, 0.535], ["Lu", 0.8217, 0.9328, 0.7939], ["O", 0.6003, 0.056, 0.5942], ["O", 0.8364, 0.6869, 0.9681], ["Ba", 0.2673, 0.9217, 0.8608], ["O", 0.1594, 0.7492, 0.6546], ["Ba", 0.9251, 0.746, 0.884], ["Ba", 0.1967, 0.6703, 0.9387], ["O", 0.1784, 0.1452, 0.7225], ["Ba", 0.9331, 0.9609, 0.7355], ["O", 0.201, 0.7787, 0.5911], ["Ba", 0.0939, 0.5212, 0.6133], ["O", 0.9433, 0.7948, 0.7031], ["O", 0.3746, 0.9186, 0.7118], ["Ba", 0.199, 0.9883, 0.6869], ["Ba", 0.0333, 0.253, 0.6818], ["O", 0.837, 0.1702, 0.5356], ["O", 0.5011, 0.5159, 0.9692], ["Ba", 0.6562, 0.537, 0.9362], ["Ba", 0.3433, 0.6931, 0.6782], ["O", 0.973, 0.0157, 0.9714], ["O", 0.4631, 0.2127, 0.6558], ["Lu", 0.0189, 0.7137, 0.5652], ["O", 0.8039, 0.0721, 0.7104], ["O", 0.3367, 0.4281, 0.6698], ["O", 0.662, 0.7574, 0.7737], ["Ba", 0.0508, 0.7359, 0.7976], ["Ba", 0.9631, 0.7914, 0.6294], ["O", 0.1724, 0.8333, 0.9685], ["O", 0.6664, 0.0677, 0.9157], ["O", 0.5106, 0.0142, 0.8536], ["O", 0.3273, 0.8937, 0.7834], ["Ba", 0.6441, 0.5353, 0.5699], ["Ba", 0.6802, 0.3445, 0.6219], ["O", 0.9257, 0.5576, 0.7622]]}, "structure_after_r2scan": {"lattice_angstrom": [[9.228, 5.328, 0.0], [-9.228, 5.328, 0.0], [0.0, 0.0, 54.23]], "sites_fractional": [["Si", 0.0009, 0.5027, 0.5067], ["Si", 0.1669, 0.8338, 0.5071], ["Si", 0.0025, 0.0029, 0.5064], ["Si", 0.166, 0.3328, 0.4968], ["Si", 0.3247, 0.6601, 0.5066], ["Si", 0.3364, 0.1738, 0.5065], ["Si", 0.5008, 0.5002, 0.5067], ["Si", 0.6646, 0.8308, 0.5073], ["Si", 0.4996, 0.9982, 0.4986], ["Si", 0.6664, 0.3326, 0.5077], ["Si", 0.8358, 0.6674, 0.5073], ["Si", 0.8327, 0.1604, 0.5057], ["C", 0.1648, 0.6671, 0.4941], ["C", 0.3334, 0.0027, 0.4945], ["C", 0.1685, 0.1669, 0.4928], ["C", 0.3342, 0.5003, 0.4932], ["C", 0.4961, 0.8286, 0.4943], ["C", 0.5032, 0.3352, 0.4944], ["C", 0.6673, 0.6666, 0.4949], ["C", 0.8319, 0.9965, 0.4941], ["C", 0.6678, 0.1667, 0.4941], ["C", 0.8328, 0.4981, 0.4948], ["C", 0.0019, 0.8352, 0.4947], ["C", 0.9977, 0.3329, 0.4939], ["Si", 0.1653, 0.6667, 0.4595], ["Si", 0.3328, 0.0004, 0.4588], ["Si", 0.1673, 0.166, 0.4581], ["Si", 0.3344, 0.5007, 0.4583], ["Si", 0.4991, 0.8318, 0.4588], ["Si", 0.5016, 0.3345, 0.4596], ["Si", 0.6678, 0.6667, 0.4599], ["Si", 0.8328, 0.9981, 0.4595], ["Si", 0.6671, 0.1672, 0.4586], ["Si", 0.8329, 0.5004, 0.4599], ["Si", 0.9992, 0.8326, 0.4599], ["Si", 0.9988, 0.3333, 0.4584], ["C", 0.1667, 0.5, 0.4474], ["C", 0.3333, 0.8333, 0.4474], ["C", 0.1667, 1.0, 0.4474], ["C", 0.3333, 0.3333, 0.4474], ["C", 0.5, 0.6667, 0.4474], ["C", 0.5, 0.1667, 0.4474], ["C", 0.6667, 0.5, 0.4474], ["C", 0.8333, 0.8333, 0.4474], ["C", 0.6667, 1.0, 0.4474], ["C", 0.8333, 0.3333, 0.4474], ["C", 0.0, 0.6667, 0.4474], ["C", 0.0, 0.1667, 0.4474], ["Si", 0.1667, 0.5, 0.4125], ["Si", 0.3333, 0.8333, 0.4125], ["Si", 0.1667, 1.0, 0.4125], ["Si", 0.3333, 0.3333, 0.4125], ["Si", 0.5, 0.6667, 0.4125], ["Si", 0.5, 0.1667, 0.4125], ["Si", 0.6667, 0.5, 0.4125], ["Si", 0.8333, 0.8333, 0.4125], ["Si", 0.6667, 1.0, 0.4125], ["Si", 0.8333, 0.3333, 0.4125], ["Si", 0.0, 0.6667, 0.4125], ["Si", 0.0, 0.1667, 0.4125], ["C", 0.1667, 0.6667, 0.4008], ["C", 0.3333, 0.0, 0.4008], ["C", 0.1667, 0.1667, 0.4008], ["C", 0.3333, 0.5, 0.4008], ["C", 0.5, 0.8333, 0.4008], ["C", 0.5, 0.3333, 0.4008], ["C", 0.6667, 0.6667, 0.4008], ["C", 0.8333, 0.0, 0.4008], ["C", 0.6667, 0.1667, 0.4008], ["C", 0.8333, 0.5, 0.4008], ["C", 0.0, 0.8333, 0.4008], ["C", 0.0, 0.3333, 0.4008], ["Si", 0.1667, 0.6667, 0.366], ["Si", 0.3333, 0.0, 0.366], ["Si", 0.1667, 0.1667, 0.366], ["Si", 0.3333, 0.5, 0.366], ["Si", 0.5, 0.8333, 0.366], ["Si", 0.5, 0.3333, 0.366], ["Si", 0.6667, 0.6667, 0.366], ["Si", 0.8333, 0.0, 0.366], ["Si", 0.6667, 0.1667, 0.366], ["Si", 0.8333, 0.5, 0.366], ["Si", 0.0, 0.8333, 0.366], ["Si", 0.0, 0.3333, 0.366], ["C", 1.0, 0.5, 0.3545], ["C", 0.1667, 0.8333, 0.3545], ["C", 0.0, 0.0, 0.3545], ["C", 0.1667, 0.3333, 0.3545], ["C", 0.3333, 0.6667, 0.3545], ["C", 0.3333, 0.1667, 0.3545], ["C", 0.5, 0.5, 0.3545], ["C", 0.6667, 0.8333, 0.3545], ["C", 0.5, 1.0, 0.3545], ["C", 0.6667, 0.3333, 0.3545], ["C", 0.8333, 0.6667, 0.3545], ["C", 0.8333, 0.1667, 0.3545], ["Si", 1.0, 0.5, 0.3196], ["Si", 0.1667, 0.8333, 0.3196], ["Si", 0.0, 0.0, 0.3196], ["Si", 0.1667, 0.3333, 0.3196], ["Si", 0.3333, 0.6667, 0.3196], ["Si", 0.3333, 0.1667, 0.3196], ["Si", 0.5, 0.5, 0.3196], ["Si", 0.6667, 0.8333, 0.3196], ["Si", 0.5, 1.0, 0.3196], ["Si", 0.6667, 0.3333, 0.3196], ["Si", 0.8333, 0.6667, 0.3196], ["Si", 0.8333, 0.1667, 0.3196], ["C", 0.1667, 0.6667, 0.308], ["C", 0.3333, 0.0, 0.308], ["C", 0.1667, 0.1667, 0.308], ["C", 0.3333, 0.5, 0.308], ["C", 0.5, 0.8333, 0.308], ["C", 0.5, 0.3333, 0.308], ["C", 0.6667, 0.6667, 0.308], ["C", 0.8333, 0.0, 0.308], ["C", 0.6667, 0.1667, 0.308], ["C", 0.8333, 0.5, 0.308], ["C", 0.0, 0.8333, 0.308], ["C", 0.0, 0.3333, 0.308], ["H", 0.1667, 0.6667, 0.2883], ["H", 0.3333, 0.0, 0.2883], ["H", 0.1667, 0.1667, 0.2883], ["H", 0.3333, 0.5, 0.2883], ["H", 0.5, 0.8333, 0.2883], ["H", 0.5, 0.3333, 0.2883], ["H", 0.6667, 0.6667, 0.2883], ["H", 0.8333, 0.0, 0.2883], ["H", 0.6667, 0.1667, 0.2883], ["H", 0.8333, 0.5, 0.2883], ["H", 0.0, 0.8333, 0.2883], ["H", 0.0, 0.3333, 0.2883], ["Si", 0.0005, 0.5005, 0.9981], ["Si", 0.169, 0.8353, 0.9981], ["Si", 0.9961, 0.0011, 0.9999], ["Si", 0.165, 0.3323, 0.0061], ["Si", 0.3345, 0.6677, 0.9984], ["Si", 0.3327, 0.1676, 0.9978], ["Si", 0.4975, 0.4991, 0.9987], ["Si", 0.6657, 0.8312, 0.0087], ["Si", 0.501, 0.0019, 0.9996], ["Si", 0.6646, 0.3327, 0.9975], ["Si", 0.8359, 0.6697, 0.9982], ["Si", 0.8278, 0.1629, 0.9995], ["C", 0.1673, 0.667, 0.0104], ["C", 0.3335, 0.0013, 0.0108], ["C", 0.1658, 0.1657, 0.0116], ["C", 0.3323, 0.5007, 0.0113], ["C", 0.4986, 0.8327, 0.0121], ["C", 0.4991, 0.3339, 0.0104], ["C", 0.6665, 0.6641, 0.0117], ["C", 0.8316, 0.0002, 0.0129], ["C", 0.666, 0.1686, 0.0114], ["C", 0.8332, 0.5007, 0.0099], ["C", 0.0012, 0.8353, 0.0107], ["C", 0.9969, 0.3316, 0.0111], ["Si", 0.1663, 0.6668, 0.0454], ["Si", 0.3336, 0.0008, 0.0456], ["Si", 0.1672, 0.1658, 0.0467], ["Si", 0.3332, 0.5001, 0.0467], ["Si", 0.4985, 0.8336, 0.0471], ["Si", 0.5, 0.3327, 0.0454], ["Si", 0.6672, 0.6648, 0.0469], ["Si", 0.8334, 0.0006, 0.0475], ["Si", 0.666, 0.1676, 0.0459], ["Si", 0.8337, 0.5004, 0.0452], ["Si", 0.0006, 0.8331, 0.0456], ["Si", 0.9987, 0.3335, 0.0466], ["C", 0.1667, 0.5, 0.0579], ["C", 0.3333, 0.8333, 0.0579], ["C", 0.1667, 1.0, 0.0579], ["C", 0.3333, 0.3333, 0.0579], ["C", 0.5, 0.6667, 0.0579], ["C", 0.5, 0.1667, 0.0579], ["C", 0.6667, 0.5, 0.0579], ["C", 0.8333, 0.8333, 0.0579], ["C", 0.6667, 1.0, 0.0579], ["C", 0.8333, 0.3333, 0.0579], ["C", 0.0, 0.6667, 0.0579], ["C", 0.0, 0.1667, 0.0579], ["Si", 0.1667, 0.5, 0.0929], ["Si", 0.3333, 0.8333, 0.0929], ["Si", 0.1667, 1.0, 0.0929], ["Si", 0.3333, 0.3333, 0.0929], ["Si", 0.5, 0.6667, 0.0929], ["Si", 0.5, 0.1667, 0.0929], ["Si", 0.6667, 0.5, 0.0929], ["Si", 0.8333, 0.8333, 0.0929], ["Si", 0.6667, 1.0, 0.0929], ["Si", 0.8333, 0.3333, 0.0929], ["Si", 0.0, 0.6667, 0.0929], ["Si", 0.0, 0.1667, 0.0929], ["C", 0.1667, 0.6667, 0.1045], ["C", 0.3333, 0.0, 0.1045], ["C", 0.1667, 0.1667, 0.1045], ["C", 0.3333, 0.5, 0.1045], ["C", 0.5, 0.8333, 0.1045], ["C", 0.5, 0.3333, 0.1045], ["C", 0.6667, 0.6667, 0.1045], ["C", 0.8333, 0.0, 0.1045], ["C", 0.6667, 0.1667, 0.1045], ["C", 0.8333, 0.5, 0.1045], ["C", 0.0, 0.8333, 0.1045], ["C", 0.0, 0.3333, 0.1045], ["Si", 0.1667, 0.6667, 0.1393], ["Si", 0.3333, 0.0, 0.1393], ["Si", 0.1667, 0.1667, 0.1393], ["Si", 0.3333, 0.5, 0.1393], ["Si", 0.5, 0.8333, 0.1393], ["Si", 0.5, 0.3333, 0.1393], ["Si", 0.6667, 0.6667, 0.1393], ["Si", 0.8333, 0.0, 0.1393], ["Si", 0.6667, 0.1667, 0.1393], ["Si", 0.8333, 0.5, 0.1393], ["Si", 0.0, 0.8333, 0.1393], ["Si", 0.0, 0.3333, 0.1393], ["C", 1.0, 0.5, 0.1508], ["C", 0.1667, 0.8333, 0.1508], ["C", 0.0, 0.0, 0.1508], ["C", 0.1667, 0.3333, 0.1508], ["C", 0.3333, 0.6667, 0.1508], ["C", 0.3333, 0.1667, 0.1508], ["C", 0.5, 0.5, 0.1508], ["C", 0.6667, 0.8333, 0.1508], ["C", 0.5, 1.0, 0.1508], ["C", 0.6667, 0.3333, 0.1508], ["C", 0.8333, 0.6667, 0.1508], ["C", 0.8333, 0.1667, 0.1508], ["Si", 1.0, 0.5, 0.1857], ["Si", 0.1667, 0.8333, 0.1857], ["Si", 0.0, 0.0, 0.1857], ["Si", 0.1667, 0.3333, 0.1857], ["Si", 0.3333, 0.6667, 0.1857], ["Si", 0.3333, 0.1667, 0.1857], ["Si", 0.5, 0.5, 0.1857], ["Si", 0.6667, 0.8333, 0.1857], ["Si", 0.5, 1.0, 0.1857], ["Si", 0.6667, 0.3333, 0.1857], ["Si", 0.8333, 0.6667, 0.1857], ["Si", 0.8333, 0.1667, 0.1857], ["C", 0.1667, 0.6667, 0.1973], ["C", 0.3333, 0.0, 0.1973], ["C", 0.1667, 0.1667, 0.1973], ["C", 0.3333, 0.5, 0.1973], ["C", 0.5, 0.8333, 0.1973], ["C", 0.5, 0.3333, 0.1973], ["C", 0.6667, 0.6667, 0.1973], ["C", 0.8333, 0.0, 0.1973], ["C", 0.6667, 0.1667, 0.1973], ["C", 0.8333, 0.5, 0.1973], ["C", 0.0, 0.8333, 0.1973], ["C", 0.0, 0.3333, 0.1973], ["H", 0.1667, 0.6667, 0.2171], ["H", 0.3333, 0.0, 0.2171], ["H", 0.1667, 0.1667, 0.2171], ["H", 0.3333, 0.5, 0.2171], ["H", 0.5, 0.8333, 0.2171], ["H", 0.5, 0.3333, 0.2171], ["H", 0.6667, 0.6667, 0.2171], ["H", 0.8333, 0.0, 0.2171], ["H", 0.6667, 0.1667, 0.2171], ["H", 0.8333, 0.5, 0.2171], ["H", 0.0, 0.8333, 0.2171], ["H", 0.0, 0.3333, 0.2171], ["Ba", 0.7712, 0.789, 0.6809], ["O", 0.0024, 0.4964, 0.5368], ["O", 0.0458, 0.0246, 0.6476], ["O", 0.4774, 0.2554, 0.596], ["O", 0.4836, 0.4962, 0.536], ["Ba", 0.9935, 0.3271, 0.7542], ["Ba", 0.311, 0.2757, 0.6259], ["O", 0.2691, 0.5016, 0.763], ["O", 0.6041, 0.9022, 0.656], ["O", 0.8859, 0.4783, 0.8963], ["Ba", 0.6599, 0.8885, 0.9506], ["Ba", 0.62, 0.878, 0.7419], ["O", 0.7565, 0.7652, 0.911], ["O", 0.1361, 0.4661, 0.7088], ["O", 0.1821, 0.8628, 0.9051], ["O", 0.8454, 0.666, 0.5369], ["O", 0.495, 0.3717, 0.7661], ["Ba", 0.4436, 0.7355, 0.5729], ["O", 0.0243, 0.0349, 0.5351], ["O", 0.3242, 0.4817, 0.5958], ["O", 0.059, 0.9434, 0.7857], ["O", 0.3102, 0.6347, 0.5355], ["Ba", 0.4132, 0.0648, 0.9377], ["Ba", 0.2208, 0.3363, 0.556], ["Ba", 0.0112, 0.8889, 0.9398], ["O", 0.6488, 0.8313, 0.5367], ["Ba", 0.3617, 0.4154, 0.7252], ["O", 0.8314, 0.0862, 0.7778], ["O", 0.6674, 0.3171, 0.5378], ["Lu", 0.8573, 0.3294, 0.5602], ["Ba", 0.5762, 0.9557, 0.8077], ["O", 0.9211, 0.7973, 0.5866], ["Ba", 0.8479, 0.9746, 0.5666], ["O", 0.66, 0.3284, 0.9674], ["Ba", 0.223, 0.6901, 0.7406], ["O", 0.8217, 0.1461, 0.9703], ["O", 0.9692, 0.2626, 0.5852], ["O", 0.6742, 0.366, 0.7045], ["Ba", 0.6807, 0.9214, 0.8779], ["Ba", 0.3337, 0.101, 0.764], ["Ba", 0.7369, 0.5289, 0.7424], ["O", 0.6097, 0.6704, 0.7175], ["O", 0.355, 0.6774, 0.969], ["Ba", 0.6544, 0.1039, 0.6883], ["O", 0.0036, 0.4882, 0.9684], ["Ba", 0.9408, 0.4095, 0.8593], ["O", 0.8113, 0.9602, 0.8352], ["Ba", 0.4151, 0.9337, 0.6283], ["O", 0.7429, 0.5344, 0.6525], ["O", 0.1821, 0.842, 0.5367], ["O", 0.8816, 0.4967, 0.5856], ["O", 0.8977, 0.2819, 0.6527], ["Ba", 0.8224, 0.293, 0.9367], ["Ba", 0.959, 0.53, 0.6831], ["Ba", 0.453, 0.5296, 0.7919], ["O", 0.0457, 0.6489, 0.8463], ["Lu", 0.5656, 0.3853, 0.674], ["O", 0.5065, 0.9884, 0.9703], ["O", 0.3191, 0.1645, 0.9684], ["Ba", 0.8295, 0.0586, 0.6267], ["Ba", 0.4196, 0.0626, 0.5641], ["O", 0.3314, 0.1823, 0.5357], ["Lu", 0.868, 0.9433, 0.7986], ["O", 0.6038, 0.0043, 0.595], ["O", 0.8293, 0.6794, 0.9684], ["Ba", 0.2677, 0.8997, 0.8617], ["O", 0.1878, 0.716, 0.6542], ["Ba", 0.9156, 0.7143, 0.883], ["Ba", 0.1821, 0.6595, 0.9389], ["O", 0.2134, 0.1213, 0.724], ["Ba", 0.9708, 0.9353, 0.7372], ["O", 0.2059, 0.7656, 0.5914], ["Ba", 0.1092, 0.5022, 0.6126], ["O", 0.9853, 0.7729, 0.7044], ["O", 0.4143, 0.8817, 0.7096], ["Ba", 0.2379, 0.9661, 0.6877], ["Ba", 0.0672, 0.2255, 0.6825], ["O", 0.834, 0.1653, 0.5352], ["O", 0.4993, 0.5186, 0.9696], ["Ba", 0.6449, 0.5165, 0.9384], ["Ba", 0.3784, 0.6725, 0.6775], ["O", 0.9776, 0.0142, 0.9711], ["O", 0.4947, 0.1869, 0.6561], ["Lu", 0.025, 0.7083, 0.565], ["O", 0.8385, 0.0336, 0.7103], ["O", 0.3742, 0.4031, 0.6724], ["O", 0.6792, 0.7681, 0.7831], ["Ba", 0.0865, 0.7266, 0.798], ["Ba", 0.9939, 0.7765, 0.6281], ["O", 0.1711, 0.8351, 0.9681], ["O", 0.6469, 0.0417, 0.9166], ["O", 0.49, 0.9261, 0.8513], ["O", 0.354, 0.8804, 0.7811], ["Ba", 0.644, 0.5146, 0.57], ["Ba", 0.7074, 0.3187, 0.6217], ["O", 0.9662, 0.5481, 0.7634]]}, "definitions": "The barrier for holes is the channel's valence edge less the insulator's, and that for electrons is the insulator's conduction edge less the channel's. By our own rule, the glass's valence edge passes over one filled level for every 20 anions, which in oxides usually puts it 0.2 to 0.7 eV under the highest, and with nitrogen can put it further. Its conduction edge passes over up to as many empty levels that are spread over fewer than ten atoms.", "run_times": ["r²SCAN and HSE06 on the channel's crystal (8 atoms): 8 s on 16 vCPUs (Intel Xeon).", "melt, quench and vibrations of the glass with PET-MAD, 6 runs (90 atoms): 1,309 to 1,604 s each on 4 vCPUs (AMD EPYC).", "r²SCAN relaxation of the glass in the DFT code, 6 runs (90 atoms): 301 to 1,963 s each on 16 vCPUs (AMD EPYC, Intel Xeon).", "levels of the glass in the DFT code, once with HSE06 and twice with dielectric-dependent PBE0, 6 runs (90 atoms): 269 to 871 s each on 16 vCPUs (AMD EPYC, Intel Xeon).", "melt and quench of the insulator on the channel with PET-MAD, 10 runs (264 atoms): 1,181 to 5,324 s each on 16 vCPUs (AMD EPYC).", "r²SCAN relaxation of the stack in the DFT code, 10 runs (360 atoms): 387 to 1,243 s each on 16 vCPUs (AMD EPYC, Intel Xeon)."]}